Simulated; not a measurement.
{"property": "migration barrier of a dopant or an impurity", "host": "Ta", "host_structure": "bcc", "guest": "Cr", "defect": "Cr on a site of Ta, paired with a vacancy of Ta", "definition": "The highest point of the lowest path that was found on which the guest can travel without end in at least one direction, counted from the defect's lowest form (a form is a relaxed local minimum). As for diffusion in equilibrium, the path needn't pass through that form, though a guest that starts there has to get out of it first. Only paths on which the vacancy stays within 4.7 Å of the guest's site count, so the path has any way that the vacancy needs round the guest as well as their exchange. It leaves out the energy to form the vacancy.", "method": "Plane-wave PAW DFT in our DFT code, on the host's r²SCAN lattice, with the supercell fixed and all atoms free. Forms were relaxed from many starts and joined by climbing-image elastic bands, in r²SCAN at 420 eV, in 128 sites with 2×2×2 k-points. In all it took 9 relaxations and 10 bands in r²SCAN. r²SCAN's barrier is from single points on the deciding structures, at 520 eV with 4×4×4 k-points. The moments were free, from one start in which none was reversed. There is no zero-point, thermal, spin–orbit or added dispersion term.", "known_errors": "r²SCAN missed 10 measured activation energies of solutes in Cu and Al by 0.23 eV on average (at worst 0.56 too low). No other host was checked. The search can miss a lower form or path. A second one, with other random starts and twice the effort, moved 3 of 97 barriers by over 0.1 eV. VASP, on the same structures, came within 0.02 eV of 18 r²SCAN barriers of closed-shell defects in hosts with a gap, on average, and 0.11 at worst.", "migration_barrier_eV": {"r2SCAN": 1.14}, "r2SCAN_barrier_is_for_travel": "in all three dimensions", "highest_hop_in_which_the_guest_moves": {"top_over_the_lowest_form_eV": {"r2SCAN": 1.14}, "top_over_its_own_lower_end_in_r2SCAN_as_relaxed_eV": 0.85}, "diffusion_by_thermal_vacancies": {"about": "The activation energy is the formation energy, less the binding (positive if they attract), plus the migration barrier, all in r²SCAN.", "r2SCAN_vacancy_formation_eV": 3.05, "r2SCAN_binding_of_the_lowest_pair_eV": 0.24, "r2SCAN_activation_energy_eV": 3.95}, "directions": {"about": "These are r²SCAN's as relaxed, and those by extent count from form A. Directions and planes are in the conventional cell, and stand for their equivalents, which together may span more dimensions than one path does. All but the lowest had a lighter search, and so are upper bounds.", "r2SCAN_barriers_by_extent_of_travel_eV": {"in all three dimensions": 1.14}}, "path": {"about": "Structures and energies here are r²SCAN's as relaxed, before the final single points, and energies count from form A. A letter stands for all of a form's copies by symmetry, and a hop may be taken either way. Up to five of the lowest forms are listed, with those on the path. Other atoms than those named may lie well off their sites.", "forms": {"A": {"r2SCAN_energy_eV": 0.0, "is": "Cr on a site of Ta, with a site of Ta empty 3.3 Å from its own. Nearest to the guest are 8 Ta at 2.76 to 2.83 Å and 5 Ta at 3.20 to 3.28 Å."}, "B": {"r2SCAN_energy_eV": 0.29, "is": "Cr on a site of Ta, with a site of Ta empty 4.7 Å from its own. Nearest to the guest are 8 Ta at 2.82 to 2.88 Å and 6 Ta at 3.28 to 3.33 Å."}, "C": {"r2SCAN_energy_eV": 0.29, "is": "Cr on a site of Ta, with a site of Ta empty 2.9 Å from its own. Nearest to the guest are 7 Ta at 2.81 to 2.86 Å and 6 Ta at 3.22 to 3.30 Å."}}, "hops": [{"hop": 1, "between": ["C", "A"], "largest_moves": "Ta by 2.5 Å", "r2SCAN_energies_along_it_eV": [0.29, 0.45, 0.74, 0.92, 0.66, 0.22, 0.0]}, {"hop": 2, "between": ["C", "C"], "largest_moves": "Cr by 2.9 Å", "r2SCAN_energies_along_it_eV": [0.29, 0.54, 1.04, 1.14, 1.13, 0.82, 0.46, 0.29], "is_the_highest": true, "its_moments_or_occupations_change_on_the_way": true}], "a_sequence_of_hops_that_repeats": [1, 2, 1], "at_the_highest_saddle": "Nearest to the guest are 6 Ta at 2.76 Å and at least 6 Ta at 3.43 Å."}, "r2SCAN_as_relaxed_by_sites_in_the_supercell_eV": {"128": 1.14}, "structures": {"about": "The cells are the host's r²SCAN ones. The atoms are those within 4.5 Å of the guest, in Å from it, as r²SCAN relaxed them. The saddle needn't lie beside the lowest form.", "space_group": "Im-3m (229)", "conventional_cell_ang": [[3.305, 0.0, 0.0], [0.0, 3.305, 0.0], [0.0, 0.0, 3.305]], "supercell_ang": [[0.0, 13.219, 0.0], [13.219, 0.0, 0.0], [0.0, 0.0, -13.219]], "lowest_form": ["Cr 0.00 0.00 0.00", "Ta -1.51 1.63 1.63", "Ta -1.51 -1.63 1.63", "Ta -1.51 1.63 -1.63", "Ta -1.51 -1.63 -1.63", "Ta 1.82 1.53 1.53", "Ta 1.82 -1.53 -1.53", "Ta 1.83 -1.53 1.53", "Ta 1.83 1.53 -1.53", "Ta -3.20 0.00 0.00", "Ta 0.13 0.00 3.28", "Ta 0.13 3.28 0.00", "Ta 0.13 -3.28 0.00", "Ta 0.13 0.00 -3.28"], "highest_saddle": ["Cr 0.00 0.00 0.00", "Ta 0.79 0.79 2.53", "Ta 0.79 -2.53 -0.79", "Ta -2.53 0.79 -0.79", "Ta 2.53 -0.79 0.79", "Ta -0.79 -0.79 -2.53", "Ta -0.79 2.53 0.79", "Ta 0.73 -2.37 2.37", "Ta -2.37 -2.37 -0.73", "Ta -2.37 0.73 2.37", "Ta -0.73 2.37 -2.37", "Ta 2.37 2.37 0.73", "Ta 2.37 -0.73 -2.37", "Ta -2.41 -2.41 2.41", "Ta 2.41 2.41 -2.41", "Ta -0.82 -0.82 4.21", "Ta -0.82 -4.21 0.82", "Ta -4.21 -0.82 0.82", "Ta 4.21 0.82 -0.82", "Ta 0.82 4.21 -0.82", "Ta 0.82 0.82 -4.21"]}, "warnings_in_any_run_including_those_set_aside": {"cutoff_below_recommended": "The cutoff of 420 eV is below the recommended 500 eV.", "neb_electronic_states": "The barrier may be based on energies from two different electronic states."}, "run_times": ["a stretch of the search, which is many r²SCAN relaxations and elastic bands, in our DFT code, 3 runs (127 atoms): 2,986 to 8,019 s each on 32 vCPUs (AMD EPYC, Intel Xeon).", "r²SCAN single point, at the higher cutoff and on the finer mesh, in our DFT code, 8 runs (127 atoms): 590 to 1,177 s each on 32 vCPUs (AMD EPYC, Intel Xeon).", "r²SCAN relaxation and single point of a cell without the pair, in our DFT code, 2 runs (127 to 128 atoms): 562 to 767 s each on 16 vCPUs (AMD EPYC).", "r²SCAN relaxation and single point of a cell without the pair, in our DFT code, 2 runs (128 atoms): 869 to 1,142 s each on 32 vCPUs (AMD EPYC, Intel Xeon)."]}